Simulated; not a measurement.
{"formula": "K2Na2NpO4", "space_group": "C2/m", "property": "Bader charges", "method": {"name": "r²SCAN+U (U = 1 eV on Np), with Bader's analysis of the density", "program": "our DFT code", "known_error": "In our tests on over 100 crystals, our DFT code's and VASP's mean charges of an element differed by 0.01 e in the median, and by about 0.3 e at most, in perchlorates, where our DFT code's match a calculation with all the electrons."}, "notes": ["A Bader charge is not an oxidation state: in a salt it's usually smaller, and in an alloy it also counts how the atoms share the space.", "Our own script averages the atoms' charges, and gives any maximum of the density on a bond between two like atoms of a non-metal or metalloid to those atoms.", "The values leave out spin–orbit coupling.", "The remaining notes are on the crystal's structure and ground state.", "The ground state's moments on neptunium are the spins alone, without the orbital moments that spin–orbit coupling brings. The real moments on neptunium, and their order, may be quite different, or they may vanish.", "With spin–orbit coupling a gap in r²SCAN+U is usually too narrow, so it needn't be nearer the real one than the gap without.", "r²SCAN+U can choose the wrong magnetic order, or give one to a crystal that really has none."], "caution": "The crystal's structure or ground state is in some doubt; see the notes after the results.", "structure": {"cell": {"a": 12.568, "b": 3.631, "c": 8.772, "beta": 127.15}, "sites": [["K", "4i", 0.1818, 0, 0.7925], ["Na", "4i", 0.3536, 0, 0.6132], ["Np", "2a", 0, 0, 0], ["O", "4i", 0.1974, 0, 0.2828], ["O", "4i", 0.4375, 0, 0.1]], "relaxed_in": "r²SCAN+U (U = 1 eV on Np)", "starting_structure": "a calculated one from the Alexandria database"}, "values": {"mean_charges_e": {"K": 0.8, "Na": 0.84, "Np": 2.39, "O": -1.42}, "mean_basin_volumes_Å3": {"K": 20.6, "Na": 9.4, "Np": 17.4, "O": 18.7}}, "ground_state": {"method": "r²SCAN+U", "program": "our DFT code", "energy_above_hull_meV_per_atom": 23, "magnetic_order": "ferromagnetic", "kind_of_order_is_decided_in_this_method": false}, "notes_on_the_results": {"notes": ["The basins leave out 5% of the cell, where the density is under 0.001 electrons per bohr³.", "The remaining notes are on the crystal's structure and ground state.", "The magnetic order is undecided, since the lowest states are too close to rank with confidence."]}, "run_times": {"this_property": ["Our DFT code, r²SCAN+U single point with Bader charges (9 atoms, 240 k-points, spin-polarised): 24 s on 16 vCPUs (Intel Xeon)."]}}